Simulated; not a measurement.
{"film": "amorphous Ga–Zn oxide (Ga:Zn = 1:1)", "defect": "a proton", "series": "Protons in whole cells of amorphous In–Ga–Zn oxides, from film to film", "method": "Plane-wave PAW DFT in our DFT code, at the one k-point (¼, ¼, ¼) and at the film's own fixed lattice. r²SCAN found the structures, with the middle of a smooth cutoff at 330 eV in the searches and then at 540 eV. HSE06, DD-PBE0 and HISS are single points at those structures, at 510 eV. DD-PBE0 has 1/ε∞ = 0.306 of exact exchange, by the film's calculated ε∞, and HISS is a double range-separated hybrid. An even number of electrons was relaxed without spin, and then tested for a lower magnetic state in r²SCAN, but not in the hybrids. \"HSE06, relaxed\" has each structure converged again in HSE06. The search alone was at the k-point (½, ½, ½). A site is named by the metals about its O in the perfect film. The proton was relaxed from three starts on every O, and from more on the lower ones, with no anneal of the film. The hydride was relaxed in holes throughout the cell, and again about the lowest. A minimum or a hop wasn't kept if its atoms that move over 0.5 Å are 20 or more, and form a chain across the cell, and so join their own images. A glass can relax for good when it's disturbed. So at low or limiting minima the defect was undone and the film relaxed, and any gain of over 0.05 eV was added back there, and at each minimum that is nearer to that film than to the first. That test can miss a gain, so a low site may still owe some of its depth to one. It can also find a gain that a form hadn't taken, which puts that form too high. At −1, H was also searched throughout the cell as a hydroxyl beside two electrons that metals trap, mostly by drawing two metals together as the O between them made way. That search was at (¼, ¼, ¼), and passed over any form whose undoing left the glass itself lower. Each such form has its own correction for images. It had no hops, so how fast it arises is unknown. Hops between those minima were then tried in rounds, the likeliest to carry the flow first, by nudged elastic bands or from guessed saddles, and each saddle was converged and relaxed down both sides. It gets the lesser of their gains, and lies no lower than either. A converged elastic band also joins its own ends, at its top, and a low one that failed to was run longer, with twice the images. A band can step over a narrow saddle or a gain, or pass through a minimum or a hop that spans the cell, and so may join its ends too low. The search paired only minima whose O lie within 3.5 Å in the perfect film, and tried at most two hops between two O. But the film can shift two O together, so a last stage also allowed pairs whose O lie further apart, and any hop that was guessed to be low. It tried those that were likely to lower the way across, in up to six rounds. The long-range barrier is the top of the lowest way that was found from a site to its own periodic image, over the cell's lowest site, without the zero-point energy. The diffusivity D is that of one defect in equilibrium on the whole periodic network, as the mean of three axes. The search aims at the lowest way in any direction, so D is often that of one channel, which repeats from cell to cell. Rates are from harmonic transition-state theory with quantum modes and no thermal expansion, times Skodje and Truhlar's tunnelling factor for a parabolic barrier. A prefactor is one saddle's rate divided by exp(−barrier/kT), so it includes the zero-point energy, which the barrier leaves out. Every method's rate has r²SCAN's prefactor, in which any other mode within 15 cm⁻¹ of zero counts as 15. The modes are the whole cell's, at the search's settings. A site's share of the time includes its vibrations' free energy, and a rate from the lowest site counts only for that site's share. Only the sites and saddles that matter most were converged at 540 eV, and have their own hybrids and modes. The rest keep the search's energies, moved as those moved on average, though a hybrid can reorder them by a few tenths of an eV. A linear fit of ours, of the hybrids' energies to interatomic distances, then picked any further minima of charge +1 that a hybrid might put under the lowest, and up to three of those were converged too. One was passed over if it lay in another relaxed film, or if its own or a neighbour's undoing showed a gain in r²SCAN, or by that fit one of over half its depth in a hybrid. No value is the fit's. It also picked saddles to converge, where their assumed heights made a hybrid's way across seem too low or too high. A step's free energy is never taken as lower than that of either end. Where unconverged minima more than halved D in that way, the weightiest were converged too. A missed hop would make D too low, and a missed deeper site too high. A real film also has rarer and deeper sites than one cell, and other defects that trap, so fewer defects should move more slowly there. A formation energy has the Fermi level at the same method's conduction edge, with the atoms at rest, counts O from ½O₂ and H from ½H₂, and has Kumagai and Oba's correction for a charge's images, as the mean over the cell's converged structures at that charge. The level is the Fermi level at which the lowest forms that were found at the two charges tie, wherever they lie in the cell. It's counted from that edge, so one in the gap is negative. D at the edge is for the Fermi level at the conduction edge, if the proton freely becomes the cell's lowest hydride or, where that was searched, its lowest hydroxyl beside two trapped electrons, which are assumed not to move. It counts H's own three modes in each. A hydride can in fact hop, which may raise it by several decades where the (+1/−1) level is in the gap, while a lower form at −1 would lower it. In, Ga and Zn count as bonded to O within 2.65, 2.35 and 2.5 Å, and to H within 2.45, 2.2 and 2.25. A bond to O is broken or made if it passes that by 0.15 Å on both sides.", "film's_making": "The film is modelled by 8 cubic, periodic and stoichiometric cells of 162 atoms, with no surface and no hydrogen of their own. A learned potential cooled each from a melt, at 10 K/ps from 1,900 to 700 K, at no pressure. r²SCAN relaxed the cells to zero pressure, though a cube keeps a shear stress of about 1 GPa, and aged them: it put a vacancy (neutral, and +2) or a proton at each O, or a hydride beside each metal atom, relaxed, undid that and relaxed again, and kept any form that was over 0.04 eV lower with no O–O or metal–metal bond. A wider search can still find lower ones. A sputtered or ALD film isn't made so, and its structure may differ.", "known_errors": "In six cells of different compositions, r²SCAN's search went on with more starts at every O and about 70% more hops, but within its limits on which minima it pairs. That moved the barrier by at most 0.04 eV (3%), and D at 300 °C by at most 0.4 of a decade. An anneal by a learned potential, of 32 ps at up to 900 K, then led to a deeper site in two, by 0.12 and 0.18 eV (9 and 15% of the barrier, and about a decade in D), or in all six, by up to 0.5, if changes that span the cell count. In 14 cells the lowest site and the two weightiest saddles were converged again in a cell eight times as large, in r²SCAN at the lower cutoff and with no new search. The heights of 27 saddles moved by 0.12 eV (root mean square; 9% of the mean barrier), and by up to 0.3, while 1 didn't converge. None of those cells was of lowered density. Some of a site's depth in a hybrid may be a gain of the film's that r²SCAN lacks. The remaining tests were of single hops in such films. At the full cutoff and with opposite finite differences, 12 hops' r²SCAN prefactors moved by 0.08 of a decade (root mean square; 20%), but the harmonic approximation itself wasn't tested. At the same structures, 31 r²SCAN barriers differed in VASP by 0.05 eV (root mean square; 6%). Against the RPA at the same structures, 36 barriers of defects with H were on average 12% lower in r²SCAN, and 7 to 8% in HSE06 and DD-PBE0, while HISS's scattered by 12%. For 24 of bare vacancies, the root mean square difference was 5% in HSE06 and DD-PBE0, 10% in r²SCAN and 14% in HISS.", "lab_check": "For H⁺ in crystalline In₂O₃, HSE06's diffusivity at 450 °C was 6 times the measured one, within our bar of 30 times, but its activation energy was 44% (0.21 eV) too high, which misses our bar of 25%. In amorphous InGaZnO₄, HSE06's diffusivity (a geometric mean of eight cells) was off from four measured ones by a factor of 12 (from the logarithms' root mean square), within the bar of 30, being about 12 times too low at 100 °C and 19 times too high at 400. Its activation energy was 54% (0.44 eV) over the slope through those four, which misses the bar of 25%, and the other methods' were 46 to 68% over. The search was widened after the first comparison, in which HSE06 had a factor of 14 and 61%. The four are from one study, by way of a later paper's figure, of films rich in H whose ratio we took to be 1:1:1, and don't lie on one line: deuterium's slope up to 200 °C is 0.89 eV, and H's from 300 °C is 1.29. In crystalline ZnO, where we set no bar as measured slopes disagree, HSE06's diffusivity at 300 °C was about 85 times two measured ones, which traps may lower. Models of films' anneals and transistors' drift that were built on like calculations have missed their tests against measurements.", "cell": {"name": "cell 6", "atoms": "Ga36 Zn36 O90", "side_Å": 12.66, "film's_density_g/cm³": 5.17, "defects_per_cm³": "5e+20"}, "search": "408 relaxations and 360 tried hops gave 284 minima and 288 saddles that were kept. Of those, 5 sites and 11 tops were converged at 540 eV and kept, which in r²SCAN at 300 °C have 96% of the defect's time and 80% of the resistance. The main ones are given.", "lowest_sites": [{"site": "O 86 (Zn3)", "hydrogen": [{"nearest_O_Å": 1.002, "next_O_Å": 1.62, "between_those_O_Å": 2.62, "nearest_O's_metals": "Zn at 1.98 Å (4 O), Zn at 2.02 Å (4 O), Zn at 2.06 Å (4 O)", "Bader_charge_e": 0.61}], "film's_change": {"furthest_move": "O by 0.61 Å", "move_over_0.5_Å": "1 O"}, "over_the_lowest_eV": {"r²SCAN": 0.0, "HSE06": 0.0, "DD-PBE0": 0.0, "HISS": 0.0, "HSE06, relaxed": 0.0}, "share_of_the_defect's_time_in_r²SCAN": {"100 °C": "46%", "400 °C": "21%"}}, {"site": "O 116 (Ga2Zn)", "hydrogen": [{"nearest_O_Å": 0.97, "next_O_Å": 2.42, "between_those_O_Å": 3.13, "nearest_O's_metals": "Ga at 1.88 Å (5 O), Zn at 2.12 Å (4 O)", "Bader_charge_e": 0.61}], "film's_change": {"furthest_move": "O by 0.63 Å", "move_over_0.5_Å": "2 O", "bonds_broken": "1 Ga–O"}, "over_the_lowest_eV": {"r²SCAN": 0.06, "HSE06": 0.11, "DD-PBE0": 0.12, "HISS": 0.15, "HSE06, relaxed": 0.11}, "share_of_the_defect's_time_in_r²SCAN": {"100 °C": "44%", "400 °C": "45%"}}], "lowest_way_across_in_r²SCAN": {"steps": 15, "sites": "O 91 (GaZn2), O 108 (GaZn2), O 123 (GaZn2), O 152 (Ga2Zn), O 137 (GaZn2), O 86 (Zn3), O 120 (GaZn2), O 118 (Ga2Zn), O 91 (GaZn2)"}, "limiting_steps": [{"step": "the proton moves to another O", "top": "a saddle", "sites": ["Ga2Zn", "GaZn2"], "H_moves_Å": 2.81, "film's_change": {"furthest_move": "O by 0.64 Å", "move_over_0.5_Å": "2 O", "bonds_broken": "1 Zn–O"}, "hydrogen": [{"nearest_O_Å": 1.092, "next_O_Å": 1.39, "between_those_O_Å": 2.48, "nearest_O's_metals": "Ga at 1.84 Å (4 O), Ga at 1.90 Å (4 O)", "Bader_charge_e": 0.63}], "atoms_within_3.5_Å_of_the_moving_H_xyz": "H 0.00 0.00 0.00; O -0.86 -0.01 0.68; O 1.15 0.20 -0.76; Zn 2.05 -0.49 0.83; Ga -1.32 1.77 0.69; Ga 0.66 0.92 -2.32; Ga -1.83 -1.54 1.23; Zn -1.92 -1.01 -1.74; O 0.13 2.80 0.53; O -1.48 -2.43 -0.43; O -1.02 0.35 -2.77; O 1.40 -2.25 1.38; Zn 0.35 -3.13 -0.05; O 2.10 0.74 2.37; O -2.42 2.11 -0.75", "imaginary_wavenumber_cm⁻¹": 124, "over_the_lowest_site_eV": {"r²SCAN": 1.24, "HSE06": 1.32, "DD-PBE0": 1.36, "HISS": 1.44, "HSE06, relaxed": 1.32}, "prefactor_from_r²SCAN's_lowest_site_THz": {"100 °C": 660.0, "200 °C": 380.0, "300 °C": 270.0, "400 °C": 210.0}, "share_of_the_network's_resistance_in_r²SCAN": {"100 °C": "35%", "400 °C": "12%"}}, {"step": "the proton moves to another O", "top": "a saddle", "sites": ["Ga2Zn", "GaZn2"], "H_moves_Å": 1.75, "film's_change": {"furthest_move": "O by 0.48 Å"}, "hydrogen": [{"nearest_O_Å": 1.222, "next_O_Å": 1.24, "between_those_O_Å": 2.37, "nearest_O's_metals": "Ga at 1.88 Å (4 O), Zn at 1.97 Å (4 O), Zn at 2.10 Å (4 O)", "Bader_charge_e": 0.61}], "atoms_within_3.5_Å_of_the_moving_H_xyz": "H 0.00 0.00 0.00; O -0.93 0.41 -0.68; O 0.74 0.15 0.98; Zn 0.07 1.90 0.14; O -0.57 -2.24 0.58; Zn -2.08 -1.29 -0.22; Ga -0.15 -1.33 2.19; Ga -1.06 -0.04 -2.50; Zn 0.43 -2.44 -1.13; O -1.32 -1.79 -1.99; Ga 2.49 0.00 1.68; O 2.13 -1.65 -1.42; O -1.44 -0.16 2.78; O 0.56 0.54 -3.18; O 1.54 2.86 -0.55", "imaginary_wavenumber_cm⁻¹": 1093, "over_the_lowest_site_eV": {"r²SCAN": 1.27, "HSE06": 1.35, "DD-PBE0": 1.39, "HISS": 1.48, "HSE06, relaxed": 1.35}, "prefactor_from_r²SCAN's_lowest_site_THz": {"100 °C": 1900.0, "200 °C": 640.0, "300 °C": 340.0, "400 °C": 230.0}, "share_of_the_network's_resistance_in_r²SCAN": {"100 °C": "29%", "400 °C": "18%"}, "sets_the_barrier_in": ["r²SCAN", "HSE06", "DD-PBE0", "HISS", "HSE06, relaxed"]}, {"step": "the proton moves to another O", "top": "a saddle", "sites": ["GaZn2", "Zn3"], "H_moves_Å": 2.53, "film's_change": {"furthest_move": "O by 0.43 Å", "bonds_broken": "1 Ga–O"}, "hydrogen": [{"nearest_O_Å": 1.119, "next_O_Å": 1.38, "between_those_O_Å": 2.43, "nearest_O's_metals": "Ga at 1.87 Å (4 O), Zn at 2.04 Å (4 O), Zn at 2.14 Å (5 O)", "Bader_charge_e": 0.61}], "atoms_within_3.5_Å_of_the_moving_H_xyz": "H 0.00 0.00 0.00; O 1.06 0.16 0.34; O -1.36 0.24 0.08; Zn -0.16 1.92 0.32; Zn 1.04 -1.35 1.71; Zn -1.91 -1.01 1.44; Ga 2.64 1.14 0.17; Ga -0.17 -1.52 -2.46; O -0.58 2.39 -1.55; O 0.93 -0.06 -2.76; O 0.47 -2.65 -1.12; O -0.55 -2.42 1.56; Zn -2.53 0.53 -1.45; O -0.34 2.48 2.13; O -1.91 -1.09 -2.45; Ga 0.40 1.68 -2.99; O 1.07 -0.11 3.32", "imaginary_wavenumber_cm⁻¹": 622, "over_the_lowest_site_eV": {"r²SCAN": 1.24, "HSE06": 1.34, "DD-PBE0": 1.39, "HISS": 1.47, "HSE06, relaxed": 1.34}, "prefactor_from_r²SCAN's_lowest_site_THz": {"100 °C": 1800.0, "200 °C": 750.0, "300 °C": 450.0, "400 °C": 330.0}, "share_of_the_network's_resistance_in_r²SCAN": {"100 °C": "13%", "400 °C": "12%"}}], "long-range_barrier_eV": {"r²SCAN": 1.27, "HSE06": 1.35, "DD-PBE0": 1.39, "HISS": 1.48, "HSE06, relaxed": 1.35}, "its_range_across_methods": {"eV": 0.21, "percent_of_their_mean": 16}, "that_barrier_plus_the_lowest_site's_formation_energy_eV": {"r²SCAN": 0.63, "HSE06": 0.92, "DD-PBE0": 1.46, "HISS": 1.35, "HSE06, relaxed": 0.94}, "level_(+1/−1)_between_the_lowest_forms,_with_H⁻_alone_at_−1,_from_the_conduction_edge_eV": {"r²SCAN": 0.62, "HSE06": 0.43, "DD-PBE0": -0.08, "HISS": 0.08, "HSE06, relaxed": 0.41}, "that_level_with_the_lower_of_H⁻_and_a_hydroxyl_beside_two_trapped_electrons_eV": {"r²SCAN": 0.53, "HSE06": 0.31, "DD-PBE0": -0.18, "HISS": 0.08, "HSE06, relaxed": 0.29}, "methods_agree_on_that_one's_sign": false, "diffusivity": {"100 °C": {"log10_of_D_in_cm²/s": {"r²SCAN": -17.0, "HSE06": -17.8, "DD-PBE0": -18.4, "HISS": -19.5, "HSE06, relaxed": -17.9}, "range_in_decades": 2.6, "log10_of_D_at_the_edge": {"r²SCAN": -17.0, "HSE06": -17.8, "DD-PBE0": -23.3, "HISS": -19.6, "HSE06, relaxed": -17.9}, "proton's_over_deuteron's_in_r²SCAN": 3.0}, "200 °C": {"log10_of_D_in_cm²/s": {"r²SCAN": -13.8, "HSE06": -14.5, "DD-PBE0": -14.9, "HISS": -15.8, "HSE06, relaxed": -14.5}, "range_in_decades": 1.9, "log10_of_D_at_the_edge": {"r²SCAN": -13.8, "HSE06": -14.5, "DD-PBE0": -18.7, "HISS": -15.9, "HSE06, relaxed": -14.5}, "proton's_over_deuteron's_in_r²SCAN": 2.3}, "300 °C": {"log10_of_D_in_cm²/s": {"r²SCAN": -11.8, "HSE06": -12.3, "DD-PBE0": -12.7, "HISS": -13.3, "HSE06, relaxed": -12.3}, "range_in_decades": 1.5, "log10_of_D_at_the_edge": {"r²SCAN": -11.8, "HSE06": -12.3, "HSE06, relaxed": -12.3}, "proton's_over_deuteron's_in_r²SCAN": 1.9}, "400 °C": {"log10_of_D_in_cm²/s": {"r²SCAN": -10.3, "HSE06": -10.8, "DD-PBE0": -11.1, "HISS": -11.6, "HSE06, relaxed": -10.8}, "range_in_decades": 1.3, "log10_of_D_at_the_edge": {"r²SCAN": -10.3, "HSE06": -10.8, "DD-PBE0": -13.6, "HISS": -11.8, "HSE06, relaxed": -10.8}, "proton's_over_deuteron's_in_r²SCAN": 1.7}}, "Arrhenius_fit_of_D": {"activation_energy_eV": {"r²SCAN": 1.1, "HSE06": 1.17, "DD-PBE0": 1.22, "HISS": 1.31, "HSE06, relaxed": 1.17}, "log10_of_D0_in_cm²/s": {"r²SCAN": -2.1, "HSE06": -2.0, "DD-PBE0": -1.9, "HISS": -1.8, "HSE06, relaxed": -2.0}}, "notes": ["The defect was undone at 52 minima of charge +1, and the film gained under 0.05 eV at each."], "run_times": ["rough r²SCAN relaxations of a search, in our DFT code, 58 runs (162 atoms): 35 to 339 s each on 4 vCPUs (AMD EPYC, Intel Xeon).", "rough r²SCAN searches for saddles, from guesses or nudged elastic bands, with their descents, in our DFT code, 359 runs (163 atoms): 91 to 2,423 s each on 4 vCPUs (AMD EPYC, Intel Xeon).", "r²SCAN relaxation and single point, in our DFT code, 5 runs (163 atoms): 129 to 388 s each on 8 vCPUs (AMD EPYC, Intel Xeon).", "single points in HSE06, DD-PBE0, HISS, with the search for lower states, in our DFT code, 9 runs (163 atoms): 541 to 1,084 s each on 16 vCPUs (AMD EPYC, Intel Xeon).", "HSE06 relaxation and single point, in our DFT code, 4 runs (163 atoms): 401 to 487 s each on 16 vCPUs (AMD EPYC, Intel Xeon).", "the whole cell's rough r²SCAN force constants, by finite differences, in our DFT code, 15 runs (163 atoms): 117 to 173 s each on one H100.", "single points in HSE06, DD-PBE0, HISS, with the search for lower states, in our DFT code, 7 runs (163 atoms): 39 to 56 s each on one H100.", "HSE06 relaxation and single point, in our DFT code (163 atoms): 24 s on one H100.", "r²SCAN saddle search and single point, in our DFT code, 11 runs (163 atoms): 156 to 805 s each on 8 vCPUs (AMD EPYC, Intel Xeon).", "HSE06 saddle search and single point, in our DFT code, 5 runs (163 atoms): 533 to 1,092 s each on 16 vCPUs (AMD EPYC).", "HSE06 saddle search and single point, in our DFT code, 6 runs (163 atoms): 27 to 39 s each on one H100.", "the whole cell's rough r²SCAN force constants, by finite differences, in our DFT code (163 atoms): 6,527 s on 4 vCPUs (AMD EPYC).", "the molecule H₂ in each method, in our DFT code (2 atoms): 50 s on one H200."]}